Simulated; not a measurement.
{"formula": "LaGdZn2As2O2", "space_group": "P4mm", "property": "Bader charges", "method": {"name": "r²SCAN, with Bader's analysis of the density", "program": "our DFT code", "known_error": "In our tests on over 100 crystals, our DFT code's and VASP's mean charges of an element differed by 0.01 e in the median, and by about 0.3 e at most, in perchlorates, where our DFT code's match a calculation with all the electrons."}, "notes": ["A Bader charge is not an oxidation state: in a salt it's usually smaller, and in an alloy it also counts how the atoms share the space.", "Our own script averages the atoms' charges, and gives any maximum of the density on a bond between two like atoms of a non-metal or metalloid to those atoms.", "The remaining notes are on the crystal's structure and ground state.", "r²SCAN can choose the wrong magnetic order, or give one to a crystal that really has none."], "structure": {"cell": {"a": 4.029, "c": 9.021}, "sites": [["La", "1a", 0, 0, 0], ["Gd", "1b", 0.5, 0.5, 0.2599], ["Zn", "2c", 0.5, 0, 0.6297], ["As", "1a", 0, 0, 0.457], ["As", "1b", 0.5, 0.5, 0.8033], ["O", "2c", 0.5, 0, 0.1397]], "relaxed_in": "r²SCAN", "starting_structure": "a calculated one from the Open Quantum Materials Database"}, "values": {"mean_charges_e": {"La": 2.01, "Gd": 2.06, "Zn": 0.52, "As": -1.2, "O": -1.36}, "mean_basin_volumes_Å3": {"La": 19.5, "Gd": 16.3, "Zn": 14.1, "As": 28.2, "O": 13.1}}, "ground_state": {"method": "r²SCAN", "program": "our DFT code", "energy_above_hull_meV_per_atom": 6, "magnetic_order": "antiferromagnetic"}, "notes_on_the_results": {"notes": ["The remaining notes are on the crystal's structure and ground state.", "At its size, the gap in r²SCAN is typically 20 to 40% too narrow, by our tests, and can be under half the real one."]}, "run_times": {"this_property": ["Our DFT code, r²SCAN single point with Bader charges (16 atoms, 128 k-points, spin-polarised): 3.4 min on 4 vCPUs (Intel Xeon)."]}}